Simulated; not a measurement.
{"formula": "LaNiO2", "space_group": "P4/mmm", "property": "relaxed structure and ground state", "method": {"name": "revPBE", "program": "dft", "in_general": "The crystal is relaxed with density functional theory in a plane-wave PAW code, using revPBE, a GGA functional, with spin. DFT starts from a learned potential's guess (PET-MAD or PET-OMat) where that lies near the starting structure, and from the starting structure too where the guess goes far. A few collinear magnetic orders are tried wherever a moment survives, and the relaxation keeps the starting symmetry unless such an order lowers it. All this is at 0 K, for perfectly ordered crystals, without zero-point energy, spin–orbit coupling, a Hubbard U or long-range dispersion forces.", "caveats": ["The ground state's runs didn't search the filling of the open d or f shell, so a state of lower energy, perhaps with a gap, may have been missed."]}, "values": {"volume_Å3_per_atom": 13.56, "density_g_per_cm3": 7.03, "formation_energy_eV_per_atom": -2.016, "band_gap_eV": 0.0, "magnetic_order": "antiferromagnetic", "net_spin_moment_μB_per_formula_unit": 0.0, "largest_atomic_spin_moment_μB": 0.72}, "structure": {"cell": {"a": 3.99, "c": 3.406}, "sites": [["La", "1a", 0, 0, 0], ["Ni", "1d", 0.5, 0.5, 0.5], ["O", "2e", 0, 0.5, 0.5]], "relaxed_in": "revPBE", "starting_structure": "a calculated one from the Materials Project", "before_relaxation": {"space_group": "P4/mmm", "cell": {"a": 4.002, "c": 3.339}, "sites": [["La", "1a", 0, 0, 0], ["Ni", "1d", 0.5, 0.5, 0.5], ["O", "2e", 0, 0.5, 0.5]]}}, "notes_on_the_results": {"notes": ["Relaxed LaNiO₂: space group P4/mmm, 4 atoms in the primitive cell, 13.56 Å³ per atom, 7.03 g/cm³", "Neighbours: La has 8 O at 2.62 Å and 8 Ni at 3.30 Å [LaO₈ cube]. Ni has 4 O at 2.00 Å and 8 La at 3.30 Å. O has 2 Ni at 2.00 Å (180° apart) and 4 La at 2.62 Å. The shortest La–La distance is 3.41 Å and Ni–Ni 3.41 Å.", "Formation energy: −2.016 eV per atom, from double hcp La (space group P6_3/mmc), ferromagnetic fcc Ni (space group Fm-3m) and O₂ molecules.", "Magnetism: antiferromagnetic, with no net moment. Spins are opposed in all of the Ni–Ni pairs at 3.41 Å and in all at 3.99 Å. The spins form alternating (111) layers, 2.2 Å apart. The pairs that O bridges at over 140° are Ni–O–Ni at 3.99 Å (180°), all opposed. The moments within atomic spheres, whose radii are about 0.4 of each atom's shortest bond and so grow with it, are Ni ±0.72 μB.", "This is the lowest state found from eight collinear starts. On the structure relaxed from parallel spins, rougher runs with fewer k-points give the states these energies in meV per Ni, by the share of Ni–Ni pairs that are opposed: half at 3.42 Å and all at 3.97 Å, −75; none at 3.42 Å and all at 3.97 Å, −74; this order (all at 3.42 Å and all at 3.97 Å), −71; all at 3.42 Å and half at 3.97 Å, −16.5; parallel (0.3 μB on Ni), 0. With each relaxed and with the full k-points, this state lies 83 meV per Ni below parallel spins. The order that is lowest in the list ends 2.8 meV per Ni above this one. The list leaves out further states, from −14.4 up.", "Band gap (revPBE): none, as the valence and conduction bands overlap, by at least 0.26 eV. The density of states at the Fermi level, averaged over about 0.1 eV, is 0.12 per eV per atom."]}, "run_times": {"this_calculation": ["revPBE single point, 13 runs: from 3 s (4 atoms, 300 k-points, light settings) to 35 s (8 atoms, 1,944 k-points, spin-polarised) on 4 vCPUs, summing to 2.1 min.", "revPBE single point (16 atoms, 972 k-points, spin-polarised): 18 s on 16 vCPUs (Intel Xeon).", "revPBE relaxation, 4 runs (spin-polarised): from 7 s (4 atoms, 686 k-points, 5 steps) to 18 s (4 atoms, 686 k-points, 6 steps) on 4 vCPUs, summing to 45 s.", "revPBE relaxation, 3 runs (spin-polarised): from 14 s (4 atoms, 3,744 k-points, 5 steps) to 26 s (16 atoms, 972 k-points, 4 steps) on 16 vCPUs (Intel Xeon), summing to 55 s.", "revPBE single point with band energies, 4 runs (8 atoms, 1,944 k-points, spin-polarised): from 8 s (bands at 23 k-points) to 40 s (bands at 641 k-points) on 16 vCPUs (Intel Xeon), summing to 73 s.", "Together these used 50 vCPU-minutes."]}}